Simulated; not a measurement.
{"formula": "Ba3NbP4", "space_group": "Pnma", "property": "Bader charges", "method": {"name": "r²SCAN+rVV10, with Bader's analysis of the density", "program": "our DFT code", "known_error": "In our tests on over 100 crystals, our DFT code's and VASP's mean charges of an element differed by 0.01 e in the median, and by about 0.3 e at most, in perchlorates, where our DFT code's match a calculation with all the electrons."}, "notes": ["Sites are numbered by element in the order of the structure's list, and are given only where an element's atoms differ by 0.05 e or more.", "A Bader charge is not an oxidation state: in a salt it's usually smaller, and in an alloy it also counts how the atoms share the space.", "Our own script averages the atoms' charges, and gives any maximum of the density on a bond between two like atoms of a non-metal or metalloid to those atoms.", "Electrons between the atoms, as in an electride, count as an atom's unless the density has a maximum there."], "caution": "The crystal's structure or ground state is in some doubt; see the notes after the results.", "structure": {"cell": {"a": 8.842, "b": 10.628, "c": 9.81}, "sites": [["Ba", "4c", 0.1549, 0.25, 0.0832], ["Ba", "8d", 0.0481, 0.5449, 0.3102], ["Nb", "4c", 0.2579, 0.25, 0.5252], ["P", "4c", 0.0189, 0.25, 0.415], ["P", "4c", 0.2038, 0.25, 0.7578], ["P", "8d", 0.1251, 0.5449, 0.9859]], "relaxed_in": "r²SCAN+rVV10", "starting_structure": "a calculated one from the Alexandria database"}, "values": {"mean_charges_e": {"Ba": 1.33, "Nb": 1.32, "P": -1.32}, "charges_of_unlike_sites_e": {"P1": -1.56, "P2": -1.39, "P3": -1.18}, "mean_basin_volumes_Å3": {"Ba": 27.9, "Nb": 17.1, "P": 32.4}}, "ground_state": {"method": "r²SCAN+rVV10", "program": "our DFT code", "energy_above_hull_meV_per_atom": 59, "magnetic_order": "none"}, "notes_on_the_results": {"notes": ["The remaining notes are on the crystal's structure and ground state.", "The ground state's bands, in r²SCAN+rVV10, touch or overlap only slightly, and that functional can close a real gap."]}, "run_times": {"this_property": ["Our DFT code, r²SCAN+rVV10 single point with Bader charges (32 atoms, 120 k-points): 49 s on 16 vCPUs (AMD EPYC)."]}}